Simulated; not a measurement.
{"formula": "LiSeH", "space_group": "Ama2", "property": "band gap", "method": {"name": "HSE06, without phonons or spin–orbit coupling, but for the values that name the coupling", "program": "dft", "known_error": "In our tests on 150 semiconductors to which it gave 1 to 4 eV, HSE06 missed the measured gap by 0.3 eV on average, and was up to about 1 eV too narrow in ionic ones."}, "values": {"band_gap_eV": 3.77, "gap_type": "direct", "valence_top_at": "Γ", "conduction_bottom_at": "Γ", "least_direct_gap_eV": 3.77, "band_gap_with_spin_orbit_eV": 3.75}, "structure": {"cell": {"a": 6.378, "b": 5.915, "c": 5.836}, "sites": [["Li", "4a", 0, 0, 0], ["H", "4b", 0.25, 0.0678, 0.4433], ["Se", "4b", 0.25, 0.2396, 0.2623]], "relaxed_in": "r²SCAN", "starting_structure": "a calculated one, made by putting other elements into a structure from the Materials Project or the Crystallography Open Database and relaxing it with the learned potential PET-OMat"}, "ground_state": {"method": "r²SCAN", "program": "dft", "energy_above_hull_meV_per_atom": 0, "band_gap_eV": 3.17, "magnetic_order": "none"}, "notes_on_the_results": {"notes": ["The gap with spin–orbit coupling is HSE06's, less the 0.02 eV that the coupling takes from the gap in r²SCAN on this structure."]}, "run_times": {"this_property": ["HSE06 single point with band energies (6 atoms, 75 k-points, bands at 2 k-points): 5 s on 16 vCPUs (AMD EPYC).", "r²SCAN+SOC single point with band energies (6 atoms, 96 k-points, with a search for the band edges over many further k-points): 6 s on 16 vCPUs (AMD EPYC).", "Together these used 2.9 vCPU-minutes.", "Of these, the runs added for a study of the band edges with spin–orbit coupling (methods run: r²SCAN+SOC) used 96 vCPU-seconds.", "A calculation may also rest on runs that weren't added for it."]}}